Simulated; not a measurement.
{"formula": "Ag2Al2Te3Se", "space_group": "C2", "property": "point defect", "of": {"defect": "F on Se's site"}, "method": {"name": "r²SCAN+rVV10 supercell at one k-point, searched from several starting structures in PBEsol, corrected for its size, and set against HSE06's band edges", "program": "VASP 6.6.1, with our DFT code for the band edges and the permittivity, and pydefect 0.10.1 for the correction", "known_error": "Twenty donors' levels were 0.15 eV from measured ones on average, but the seven deeper than 0.1 eV were 0.4 off and the worst 1.4; formation energies were 0.5 eV off for Schottky and Frenkel pairs, nearly all in halides, and a like calculation of neutral oxygen vacancies was 0.8 eV off."}, "notes": ["Charges from +1 to −1 were calculated, in a supercell of 48 atoms whose images lie 11.6 Å apart. There, at one mean-value k-point, away from Γ, VASP relaxed eleven defect structures with PBEsol, and then, with r²SCAN+rVV10, the best at each charge that the defect held. A relaxation stops, often at its first step in the second functional, once it is predicted to gain under 4 meV more in the first or 8 meV in the second, and that gain is counted. One that runs out of steps may have up to 50 meV left. The size correction (after Kumagai and Oba) uses a static permittivity of 9.1 to 9.4 by axis.", "F₂ is taken as no richer than at 1000 K and 1 bar, and all else is at 0 K.", "Only the nearest neighbours are listed, so longer bonds may be left out.", "The remaining notes are on the crystal's structure and ground state.", "r²SCAN+rVV10 puts Cu's and Ag's filled d levels too high, so such a compound's gap is typically 0.6 to 1.1 eV too narrow, and can close.", "With spin–orbit coupling a gap in r²SCAN+rVV10 is usually too narrow, so it needn't be nearer the real one than the gap without."], "structure": {"cell": {"a": 13.175, "b": 6.289, "c": 6.218, "beta": 117.11}, "sites": [["Ag", "4c", 0.1188, 0, 0.8582], ["Al", "4c", 0.1205, 0.4774, 0.3822], ["Te", "2a", 0, 0.7102, 0], ["Te", "4c", 0.25, 0.7346, 0.7307], ["Se", "2b", 0, 0.27, 0.5]], "relaxed_in": "r²SCAN+rVV10", "starting_structure": "a calculated one from the Open Quantum Materials Database"}, "values": {"host_band_gap_eV": 2.07, "stable_charges": [1, -1], "transition_levels": [{"charges": "+1/-1", "above_valence_band_eV": 1.01, "below_conduction_band_eV": 1.06}], "formation_energy_with_fermi_level_at_valence_band_top_eV": {"+1": 1.18, "0": 2.65, "-1": 3.2}, "formation_energy_with_fermi_level_in_mid_gap_eV": 2.16, "growth_for_these_energies": {"favours_the_defect": "most", "chemical_potentials_from_elements_at_0_K_eV": {"F": -4.84, "Se": -0.93}, "in_equilibrium_with": ["the phases into which the crystal would decompose, in its place", "elemental Ag", "solid AgAlTe₂ from the Materials Project", "solid Ag₂Te from our own calculations", "solid Al₂Se₃ (structure by analogy)", "solid AlF₃ from the Materials Project"]}, "capture_of_a_carrier": {"charge_before": 0, "captures": "hole", "zero_phonon_line_eV": 1.47, "relaxation_energy_eV": 1.1, "mean_phonon_energy_meV": 15, "huang_rhys_factor": null, "classical_barrier_to_nonradiative_capture_eV": 0.03, "emission_peak_if_radiative_eV": null, "emission_width_at_300_K_eV": null}}, "ground_state": {"method": "r²SCAN+rVV10", "program": "our DFT code", "energy_above_hull_meV_per_atom": 15, "magnetic_order": "none"}, "notes_on_the_results": {"notes": ["Aligned by the mean electrostatic potential, HSE06's valence-band top lies 0.33 eV below r²SCAN+rVV10's, and its conduction-band bottom 0.12 eV above r²SCAN+rVV10's, whose gap is 1.61 eV with the supercell's settings. These values leave out spin–orbit coupling, which narrows the ground state's gap by 0.13 eV. Unless it is said below, a deep level stays put while those edges move, so its depth changes by that edge's shift.", "The level (+1/−1) takes more than one electron at once (negative U), and there the charge 0 lies 0.46 eV higher.", "At a charge of +1, it has 2 Al at 1.87 Å, where Se had 2 Al at 2.41 Å and 2 Ag at 2.67 Å (of which 2 Ag are now 4.22 to 4.26 Å away), and lies 1.0 Å off the site, and 2 Ag atoms have moved 0.8 to 0.9 Å away from the defect's site. At a charge of −1, it has 2 Al at 1.77 to 1.97 Å, where Se had 2 Al at 2.41 Å and 2 Ag at 2.67 Å (of which 2 Ag are now 3.21 to 3.24 Å away), and lies 1.5 Å off the site, and one Al atom has moved 0.9 Å towards the defect's site.", "These energies put the crystal 16 meV per atom above its competing phases of other formulas, which is within the functional's error, so it is taken as level with them, which narrows the chemical potentials' range or fixes them.", "At a charge of 0 the defect can capture a hole from the valence-band top, which frees 1.47 eV. The atoms then move, by 19.2 amu^½ Å in mass-weighted distance, and give 1.10 eV to phonons, so the emission peaks at 0.37 eV. Of that relaxation, 0.03 eV is the correction for the cell's size, mostly for the ions' polarisation beyond it. The motion and its forces are only those within the cell. By the forces that set off that motion, the phonons' mean energy is 15 meV, and so the Huang–Rhys factor is 75. That makes the band 0.30 eV wide at half its height in the cold, and 0.57 eV at 300 K. The two states' parabolas cross 0.03 eV up, which is the classical barrier to capture without light. Any error in HSE06's gap passes into these energies. This capture is at the level (+1/0), 1.47 eV above the valence-band top and 0.59 eV below the conduction-band bottom. That isn't among the levels above, since the state at a charge of 0 misses being stable by 0.46 eV where it comes nearest. In that state, with one unpaired electron and 58% of the atoms' spin on one Ag, one Al and one Te, it has 2 Al at 1.76 to 1.97 Å, where Se had 2 Al at 2.41 Å and 2 Ag at 2.67 Å (of which 2 Ag are now 3.07 to 3.82 Å away), and lies 1.1 Å off the site, and one Ag atom has moved 0.7 Å towards the defect's site. Stiff modes rule the phonons' mean energy, and far softer ones the atoms' motion, so that Huang–Rhys factor can't be trusted. By these energies so much of what the capture frees goes to phonons that it would hardly give light, so its peak and width are only for information. In our tests in GaN, this method's emission peaks were 0.15 to 0.9 eV too low."]}, "run_times": {"this_property": ["Our DFT code, r²SCAN single point, 2 runs (8 atoms): 12 s (48 k-points) and 15 s (180 k-points) on 4 vCPUs (AMD EPYC).", "Our DFT code, r²SCAN single point with band energies, 3 runs (8 atoms): from 7 s (48 k-points, bands at 5 k-points) to 23 s (75 k-points, bands at 4 k-points) on 4 vCPUs, summing to 46 s.", "Our DFT code, HSE06 single point with band energies (8 atoms, 50 k-points, bands at 3 k-points): 1.7 min on 16 vCPUs (AMD EPYC).", "Our DFT code, r²SCAN DFPT Γ-point phonons, permittivity and Born charges with their ground state (8 atoms, 72 k-points, 6×6×6 k-mesh for the density and further k-points of its own for the field's response): 6 s on one H100 GPU.", "pydefect, finite-size charge corrections, 12 runs: 2 to 3 s each on 4 vCPUs, summing to 28 s.", "Its runs, timed or not, include those on the perfect crystal, and any on an element, but not those behind its hull of competing phases."]}}